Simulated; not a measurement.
{"formula": "Ag2BeBr4", "space_group": "I-42m", "property": "band gap", "method": {"name": "HSE06, without phonons or spin–orbit coupling, but for the values that name the coupling", "program": "dft", "known_error": "In our tests on 80 compounds of Cu or Ag, HSE06 missed the measured gap by 0.35 eV on average, and was usually too narrow."}, "values": {"band_gap_eV": 3.72, "gap_type": "direct", "valence_top_at": "Γ", "conduction_bottom_at": "Γ", "least_direct_gap_eV": 3.72, "band_gap_with_spin_orbit_eV": 3.65}, "structure": {"cell": {"a": 5.949, "c": 11.052}, "sites": [["Ag", "4d", 0, 0.5, 0.25], ["Be", "2a", 0, 0, 0], ["Br", "8i", 0.2238, 0.2238, 0.1019]], "relaxed_in": "r²SCAN+rVV10", "starting_structure": "a calculated one, made by putting other elements into a structure from the Materials Project or the Crystallography Open Database and relaxing it with the learned potential PET-OMat"}, "ground_state": {"method": "r²SCAN+rVV10", "program": "dft", "energy_above_hull_meV_per_atom": 43, "band_gap_eV": 2.81, "magnetic_order": "none"}, "notes_on_the_results": {"notes": ["The gap with spin–orbit coupling is HSE06's, less the 0.07 eV that the coupling takes from the gap in r²SCAN on this structure."]}, "run_times": {"this_property": ["HSE06 single point with band energies (7 atoms, 75 k-points, bands at 5 k-points): 16 s on 16 vCPUs (Intel Xeon).", "r²SCAN single point, 2 runs (7 atoms): 6 s (75 k-points) and 13 s (200 k-points) on 4 vCPUs (Intel Xeon).", "r²SCAN single point with band energies, 2 runs (7 atoms, 75 k-points): 5 s (bands at 3 k-points) and 10 s (bands at 49 k-points) on 4 vCPUs.", "r²SCAN+SOC single point with band energies (7 atoms, 75 k-points, with a search for the band edges over many further k-points): 12 s on 16 vCPUs (Intel Xeon).", "Together these used 9.7 vCPU-minutes.", "Of these, the runs added for a study of the band edges with spin–orbit coupling (methods run: r²SCAN, r²SCAN+SOC) used 5.5 vCPU-minutes.", "A calculation may also rest on runs that weren't added for it."]}}